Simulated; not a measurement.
{"material": "amorphous Mg₅₉Si₄₁ oxide", "family": "silicate, aluminate and oxynitride glasses", "design": {"Al": 0, "Mg": 59, "Sr": 0, "La": 0, "Y": 0, "Sc": 0, "Ta": 0, "Ti": 0, "nitrogen": 0}, "nominal_atomic_percent": {"Mg": 24.48, "Si": 17.01, "O": 58.51}, "method": "A learned potential (a NEP fitted to r²SCAN) cooled 16 melts of about 400 atoms from 3846 K at 7 K/ps in LAMMPS. Anions were kept from pairing in the melts, and any percentage of N in the name is of the anions. The densities and neighbours are the potential's, at 300 K, over the 16 that stayed amorphous. The mean coordination counts the anions around a cation, which lie within 2.7 Å of Mg and 2.1 Å of Si. The neighbours are counted in the same way. The rest are means over small cells, which the potential quenched faster. r²SCAN in the DFT code relaxed the atoms without spin, in a cell whose volume the potential had set, and HSE06 was run on the result. A gap lies between a cell's highest filled and lowest empty levels at Γ, so tail and defect states count. The formation energy is from the elements' crystals and O₂ and N₂ molecules, with no correction. The quench is many orders of magnitude faster than any real melt's, and the glass has no hydrogen or pores, so a deposited film may be denser or lighter. This composition may crystallise or unmix when it is really melted.", "check_against_measurements": {"summary": "This method's density was compared with 56 measurements on bulk silicate, aluminate and oxynitride glasses, of which 23 were new after the potential's last refit. It was 4% low on average and 11% low at worst, in the only glass with Ta, and a change between two glasses was off by 3.7% (root mean square). Only one glass had Ti, and every one with nitrogen also had Mg, Sr, Sc, Y or La. The number density is the same quantity over the known mean mass, so it has the same errors. No deposited film was compared, and nor was any gap, formation energy or coordination number.", "properties": {"density": {"bar": "met", "least_change_taken_as_resolved": "8%"}, "number density": {"bar": "met", "least_change_taken_as_resolved": "8%"}}}, "density_g_per_cm3": {"mean": 2.729, "standard_error": 0.008}, "atoms_per_nm3": {"mean": 81.805, "standard_error": 0.239}, "mean_coordination": {"mean": 4.516, "standard_error": 0.011}, "formation_energy_ev_per_atom": {"mean": -2.931, "standard_error": 0.005}, "r2scan_gap_ev": {"mean": 4.317, "standard_error": 0.09}, "hse06_gap_ev": {"mean": 5.413, "standard_error": 0.096}, "each_glass_density_g_per_cm3": [2.702, 2.711, 2.754, 2.75, 2.699, 2.754, 2.748, 2.794, 2.746, 2.725, 2.72, 2.697, 2.736, 2.732, 2.739, 2.655], "neighbours": {"Mg": {"O": {"number": 4.873, "distance_angstrom": 2.088}}, "Si": {"O": {"number": 4.001, "distance_angstrom": 1.636}}}, "small_cells": {"asked": 6, "relaxed": 6, "with_hse06": 6, "whose_relaxation_ended_early": 0, "with_crystalline_order": 0}, "run_times": ["a learned potential's quench at 7 K/ps in LAMMPS, 4 melts to a run, 4 runs (400 atoms): 3,499 to 4,893 s each on 4 vCPUs (AMD EPYC).", "a learned potential's quench of 6 small cells in LAMMPS (82 atoms): 333 s on 4 vCPUs (AMD EPYC).", "r²SCAN relaxation, 6 runs (82 atoms): 9 to 29 s each on 16 vCPUs (AMD EPYC, Intel Xeon).", "r²SCAN single point, 6 runs (82 atoms): 4 to 10 s each on 16 vCPUs (AMD EPYC, Intel Xeon).", "HSE06 single point, 6 runs (82 atoms): 12 to 24 s each on 16 vCPUs (AMD EPYC, Intel Xeon)."]}